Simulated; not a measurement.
{"formula": "MgMnRh4Al2", "space_group": "P4/mmm", "property": "Bader charges", "method": {"name": "r²SCAN, with Bader's analysis of the density", "program": "our DFT code", "known_error": "In our tests on over 100 crystals, our DFT code's and VASP's mean charges of an element differed by 0.01 e in the median, and by about 0.3 e at most, in perchlorates, where our DFT code's match a calculation with all the electrons."}, "notes": ["Sites are numbered by element in the order of the structure's list, and are given only where an element's atoms differ by 0.05 e or more.", "A Bader charge is not an oxidation state: in a salt it's usually smaller, and in an alloy it also counts how the atoms share the space.", "Our own script averages the atoms' charges, and gives any maximum of the density on a bond between two like atoms of a non-metal or metalloid to those atoms.", "Electrons between the atoms, as in an electride, count as an atom's unless the density has a maximum there.", "The remaining notes are on the crystal's structure and ground state.", "r²SCAN can give a metal moments that are too large, or that the real one lacks, and can choose the wrong order."], "values": {"mean_charges_e": {"Mg": 1.61, "Mn": 0.86, "Rh": -1.57, "Al": 1.9}, "charges_of_unlike_sites_e": {"Al1": 1.96, "Al2": 1.85}, "mean_basin_volumes_Å3": {"Mg": 4.7, "Mn": 9.9, "Rh": 20.7, "Al": 5.9}}, "structure": {"cell": {"a": 4.258, "c": 6.024}, "sites": [["Mg", "1a", 0, 0, 0], ["Mn", "1d", 0.5, 0.5, 0.5], ["Rh", "4i", 0, 0.5, 0.2535], ["Al", "1b", 0, 0, 0.5], ["Al", "1c", 0.5, 0.5, 0]], "relaxed_in": "r²SCAN", "starting_structure": "a calculated one from the Open Quantum Materials Database"}, "ground_state": {"method": "r²SCAN", "program": "our DFT code", "energy_above_hull_meV_per_atom": 0, "magnetic_order": "antiferromagnetic"}, "run_times": {"this_property": ["Our DFT code, r²SCAN single point with Bader charges (16 atoms, 384 k-points, spin-polarised): 31 s on 16 vCPUs (AMD EPYC)."]}}